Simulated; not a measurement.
{"formula": "TlBiS2", "space_group": "R-3m", "property": "dielectric response", "method": {"name": "r²SCAN perturbation theory for the field, and r²SCAN+rVV10 finite displacements for the vibrations, at 0 K", "program": "dft", "known_error": "In our tests of r²SCAN on salts of Pb or Bi, without spin–orbit coupling, the static permittivity was typically 17% from the measured one and up to 68% (12 crystals), and the electronic permittivity was typically 26% too low where it was over 10 (6 crystals)."}, "notes": ["The indices and the reflectance, at normal incidence, hold well below the gap and above the vibrations, and the polarisability is by Clausius and Mossotti's relation. A single permittivity is a mean over directions, and the single index and the reflectance follow from the mean electronic permittivity. The principal indices are listed lowest first, and the birefringence is their spread.", "Tensors have x along a and y in the plane of a and b, and a Born tensor is that of the atom at its site's listed position, with a row for each direction of the field.", "The listed frequencies are harmonic, at Γ and transverse, with each degenerate set given once. Stability away from Γ wasn't calculated.", "The remaining notes are on the crystal's structure and ground state.", "The ground state's two gaps alone don't show whether spin–orbit coupling has inverted the bands.", "Without spin–orbit coupling, the gap in r²SCAN+rVV10 of a compound of Pb, Bi or Po can be far wider than the real one, as it is in PbTe and Bi₂Te₃.", "With spin–orbit coupling a gap in r²SCAN+rVV10 is usually too narrow, unless the bands are inverted, so it needn't be nearer the real one than the gap without."], "caution": "Some of these results are doubtful; see the notes after them.", "values": {"static_permittivity": 85.1, "electronic_permittivity": 13.0, "ionic_permittivity": 72.1, "refractive_index": 3.61, "principal_refractive_indices": [3.55, 3.633, 3.633], "birefringence": 0.083, "reflectance_below_the_gap": 0.32, "electronic_polarisability_Å3_per_formula_unit": 20.4, "static_permittivity_tensor": [[96.4, 0, 0], [0, 96.4, 0], [0, 0, 62.3]], "electronic_permittivity_tensor": [[13.2, 0, 0], [0, 13.2, 0], [0, 0, 12.6]], "born_charges_e": [{"site": "Tl", "mean": 2.49, "tensor": [[1.82, 0, 0], [0, 1.82, 0], [0, 0, 3.84]]}, {"site": "Bi", "mean": 5.53, "tensor": [[6.7, 0, 0], [0, 6.7, 0], [0, 0, 3.19]]}, {"site": "S", "mean": -4.01, "tensor": [[-4.26, 0, 0], [0, -4.26, 0], [0, 0, -3.51]]}], "infrared_active_frequencies_cm-1": [42, 57, 87, 176], "permittivity_that_each_adds": [0.94, 13.6, 54.6, 3.01], "other_optical_frequencies_cm-1": [214, 246], "highest_polar_longitudinal_frequency_cm-1": 241}, "structure": {"cell": {"a": 4.095, "c": 22.098}, "sites": [["Tl", "3a", 0, 0, 0], ["Bi", "3b", 0, 0, 0.5], ["S", "6c", 0, 0, 0.2376]], "relaxed_in": "r²SCAN+rVV10", "starting_structure": "a measured one from the Crystallography Open Database"}, "ground_state": {"method": "r²SCAN+rVV10", "program": "dft", "energy_above_hull_meV_per_atom": 0, "magnetic_order": "none"}, "notes_on_the_results": {"notes": ["The least direct gap is only 0.60 eV in r²SCAN+rVV10, whose gaps are usually too narrow, and spin–orbit coupling is left out, so the electronic permittivity and the figures that follow from it may be far off.", "Of the 72.1 that the ions add to the mean permittivity, 54.6 comes from the vibration at 87 cm⁻¹ (kinetic energy 85% S and 13% Bi) and 13.6 from that at 57 cm⁻¹ (55% Tl, 25% S and 21% Bi). The lowest vibration that adds 0.1 or more is at 42 cm⁻¹ (55% Tl and 44% Bi), and adds 0.94. The polar vibrations' mean frequency, weighted by what each adds and taken over inverse squares, is 78 cm⁻¹.", "The lowest optical vibration's kinetic energy is 55% Tl and 44% Bi, and the highest one's 100% S.", "Spin–orbit coupling more than halves the gap in r²SCAN+rVV10, so these values, which leave it out, may be far off.", "The structure's symmetry forbids piezoelectricity."]}, "run_times": {"this_property": ["r²SCAN+rVV10 finite-difference Γ-point phonons with their ground state, 2 runs (4 atoms): 9 s (392 k-points) and 52 s (1,728 k-points) on 16 vCPUs.", "r²SCAN DFPT permittivity and Born charges with their ground state (4 atoms, 392 k-points, further k-points of its own for the field's response): 15 s on 16 vCPUs (AMD EPYC).", "Together these used 20 vCPU-minutes."]}}